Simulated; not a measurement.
{"formula": "V3SiC2", "space_group": "P6_3/mmc", "property": "optical response and colour of a metal", "method": {"name": "r²SCAN", "program": "dft", "known_error": "In our tests on 21 metals, its reflectance near 633 nm missed the measured one by 4 percentage points in the median, but by 19 to 28 in copper, TiN and AuAl₂, and in an earlier test by 38 in VN."}, "notes": ["The spectrum is that of independent particles, without local fields or spin–orbit coupling. The free electrons' damping isn't calculated, but taken as 0.1 eV. The transitions between bands are smeared by 0.1 eV, and their lifetimes, which would smooth peaks and dips, are left out.", "A reflectance is a flat surface's at normal incidence, and the colour is that of its mirror reflection in daylight. They and ε are means over polarisations. The film is free-standing and has that mean ε, and the sunlight is AM1.5G. The sphere is far smaller than the wavelength, and a value for a range is a mean over photon energy. The dip is the lowest clear local minimum from 390 to 750 nm, and its place is only rough.", "The lowest plasmon is taken as the first energy at which ε₁ rises through zero with an ε₂ under 2, or under 5 if that zero is sharp. The strongest peak of energy loss can lie far higher. Over 8 eV ε₁ often grazes zero, so the plasmon can be many eV wide, and another zero could have counted. Its energy hasn't been tested against measurement."], "structure": {"cell": {"a": 2.921, "c": 16.95}, "sites": [["V", "2a", 0, 0, 0], ["V", "4f", "1/3", "2/3", 0.1365], ["Si", "2b", 0, 0, 0.25], ["C", "4f", "1/3", "2/3", 0.5723]], "relaxed_in": "r²SCAN", "starting_structure": "a calculated one from the Alexandria database"}, "values": {"unscreened_plasma_energy_of_free_electrons_eV": 4.26, "least_unscreened_plasma_energy_over_polarisations_eV": 2.72, "polarisation_of_plasmon_and_onset": "across c", "lowest_plasmon_eV": 13.64, "interband_onset_eV": null, "reflectance_percent": {"450 nm": 44, "550 nm": 39, "633 nm": 46, "650 nm": 46}, "permittivity_at_633_nm": {"ε1": 0.87, "ε2": 13}, "dip_in_reflectance": {"wavelength_nm": 540, "reflectance_percent": 38}, "interband_ε2": {"0.5 eV": 88, "0.75 eV": 47, "1 eV": 29, "1.25 eV": 25, "1.5 eV": 18, "2 eV": 13, "3 eV": 16, "5 eV": 14}, "colour_CIELAB": {"L*": 70, "a*": 6, "b*": -3, "C*": 7}, "sunlight_absorbed_by_an_opaque_piece_percent": 44, "daylight_through_a_10_nm_film_percent": 36, "width_of_hyperbolic_range_eV": 0.0, "absorption_of_a_small_sphere_in_water_um2_per_um3": {"400 to 700 nm": 13, "700 to 1350 nm": 6.8}, "mean_interband_ε2_from_800_to_2500_nm": 37}, "ground_state": {"method": "r²SCAN", "program": "dft", "energy_above_hull_meV_per_atom": 63, "magnetic_order": "none"}, "notes_on_the_results": {"notes": ["The free electrons' plasma energy is 4.26 eV (4.8 across c and 2.7 along c). The plasmon is given for light polarised across c, where the crystal conducts best. That polarisation's ε₁ first rises through zero at 1.67 eV, but with an ε₂ of 16 that is too damped to count as a plasmon. The lowest zero that is sharp, or has little loss, is the plasmon at 13.64 eV.", "Up to 8 eV, the mean ε₂ of the transitions between bands has a local peak of 18 at 3.3 eV. For light polarised across c, the ε₂ of the transitions between bands is already over 1 at 0.3 eV, the lowest energy that is looked at, so no onset is given. A clear window, in which it stays under 1 just above the plasmon, is looked for only where the plasmon lies under 5 eV.", "At 633 nm, depending on the polarisation, it reflects 48% across c and 40% along c, a contrast of 8 points.", "Between 0.5 and 5 eV, a small sphere of it in water absorbs with its most prominent peak at 2.08 eV, where its cross-section for each volume is 15 μm² per μm³ and ε is 1.3 + 11i for the polarisation that absorbs most. By 5 eV that cross-section has risen further, to 35. The sphere's plasmon needs ε₁ near −3.5 and a small ε₂.", "From 5.15 eV to 5.54 eV, ε₁ is negative for one polarisation and positive for another, and that is the widest of several such stretches. But to count as hyperbolic it has to be larger in size than ε₂ in both, and no such range is 0.05 eV wide. Within that stretch it comes nearest at 5.40 eV, where ε is −2.3 + 15i across c and 2.2 + 15i along c."]}, "run_times": {"this_property": ["r²SCAN single point with independent-particle optics (12 atoms, 675 k-points, 73 empty bands): 30 min on 4 vCPUs (AMD EPYC)."]}}